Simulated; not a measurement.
{"formula": "TlAuBr2Cl2", "space_group": "C2/c", "property": "effective masses", "method": {"name": "r²SCAN+rVV10 without spin–orbit coupling or phonons, as the bare bands' conductivity masses, averaged over each edge's carriers at 300 K", "program": "The DFT code and BoltzTraP2 26.3.1"}, "notes": ["A carrier's mass is the harmonic mean over directions.", "The distance to the next band is the least at one k-point, among the states within 0.1 eV of the edge.", "Spin–orbit coupling on its heavy atoms can change the masses markedly.", "Coordinates of k are in the reciprocal axes of the conventional cell.", "The remaining notes are on the crystal's structure and ground state.", "In our tests on compounds of Rh, Ir, Pd, Pt or Au with oxygen or a halogen, the gap in r²SCAN+rVV10 was typically 30 to 50% narrower than HSE06's, which may itself be too wide."], "caution": "Some of these results are doubtful; see the notes after them.", "values": {"electron_mass_mₑ": 5.0, "electron_masses_by_direction_mₑ": {"at 6° from a": 2.5, "along b": 8.4, "at 6° from the normal to the ab plane": 13}, "electron_density_of_states_mass_mₑ": 12, "effective_density_of_conduction_states_at_300_K_per_cm3": 1.1e+21, "conduction_bottom_at": "near k = (0.83, 0.1, −0.39)", "distance_to_the_next_conduction_band_eV": 0.0, "hole_mass_mₑ": 3.2, "hole_masses_by_direction_mₑ": {"along b": 1.9, "at 19° from c": 3.8, "at 19° from the normal to the bc plane": 6.8}, "hole_density_of_states_mass_mₑ": 10, "effective_density_of_valence_states_at_300_K_per_cm3": 8.2e+20, "valence_top_at": "near k = (0.83, 0.37, −0.5)", "distance_to_the_next_valence_band_eV": 0.0}, "structure": {"cell": {"a": 12.261, "b": 5.815, "c": 9.849, "beta": 102.13}, "sites": [["Tl", "4e", 0, 0.2214, 0.25], ["Au", "4c", 0.25, 0.25, 0], ["Br", "8f", 0.2309, 0.0746, 0.6531], ["Cl", "8f", 0.059, 0.2653, 0.931]], "relaxed_in": "r²SCAN+rVV10", "starting_structure": "a calculated one, made by putting other elements into a structure from the Materials Project or the Crystallography Open Database and relaxing it with the learned potential PET-OMat"}, "ground_state": {"method": "r²SCAN+rVV10", "program": "dft", "energy_above_hull_meV_per_atom": 0, "magnetic_order": "none"}, "notes_on_the_results": {"notes": ["HSE06 puts the conduction bottom at zone-boundary point k = (1, 0, 0), so the electrons' masses may differ from these.", "HSE06 puts the valence top at zone-boundary point k = (1, 0, 0), so the holes' masses may differ from these."], "on_the_method": {"known_error": "We have no test on bands as narrow as its electrons' and holes', whose masses depend strongly on the functional, and whose real carriers often hop as small polarons."}}, "run_times": {"this_property": ["r²SCAN+rVV10 single point with band energies, 6 runs (12 atoms, 30 k-points): from 5 s (bands at 72 k-points) to 46 s (bands at 320 k-points) on 16 vCPUs, summing to 94 s.", "r²SCAN+rVV10 single point with band energies (12 atoms, 30 k-points, bands at 2 k-points): 6 s on 4 vCPUs (AMD EPYC).", "BoltzTraP2, band interpolation and Boltzmann transport (12 atoms, 7 bands, 626 irreducible k-points): 39 s on 4 vCPUs (AMD EPYC).", "Together these used 28 vCPU-minutes."]}}